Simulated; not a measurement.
{"formula": "La2O3", "space_group": "Ia-3", "property": "relaxed structure and ground state", "method": {"name": "rev-vdW-DF2", "program": "VASP 6.6.1", "in_general": "The crystal is relaxed with density functional theory in VASP, a plane-wave PAW code, using rev-vdW-DF2, a nonlocal van der Waals functional, with spin. DFT starts from a learned potential's guess (PET-MAD or PET-OMat) where that lies near the starting structure, and from the starting structure too where the guess goes far. A few collinear magnetic orders are tried wherever a moment survives, and the relaxation keeps the starting symmetry unless such an order lowers it. All this is at 0 K, for perfectly ordered crystals, without zero-point energy, spin–orbit coupling or a Hubbard U. VASP gives the energies, forces and stresses, and our own optimiser moves the atoms and the cell, with the stress corrected for the finite cutoff."}, "structure": {"cell": {"a": 11.352}, "sites": [["La", "8a", 0, 0, 0], ["La", "24d", 0.2788, 0, 0.25], ["O", "48e", 0.1019, 0.1393, 0.6286]], "relaxed_in": "rev-vdW-DF2", "starting_structure": "a calculated one from the Materials Project", "before_relaxation": {"space_group": "Ia-3", "cell": {"a": 11.36}, "sites": [["La", "8a", 0, 0, 0], ["La", "24d", 0.2785, 0, 0.25], ["O", "48e", 0.1021, 0.1395, 0.6283]]}}, "values": {"volume_Å3_per_atom": 18.29, "density_g_per_cm3": 5.92, "formation_energy_eV_per_atom": -3.582, "band_gap_eV": 3.36, "least_direct_gap_eV": 3.53, "magnetic_order": "none"}, "measured": ["Measured at an unlisted temperature: a = 11.420 Å (Bommer, Zeitschrift für anorganische und allgemeine Chemie 241, 273, 1939; COD 1537842). Cells that old were often given in kX units, and so may be 0.2% too short. The relaxed volume is 1.8% smaller. Only the cell is compared, since that entry's coordinates are uncertain."], "notes_on_the_results": {"notes": ["Relaxed La₂O₃: space group Ia-3, 40 atoms in the primitive cell, 18.29 Å³ per atom, 5.92 g/cm³", "Neighbours: La1 has 6 O at 2.44 Å [LaO₆ octahedron, angles 78 to 102°]. La2 has 6 O (4 at 2.41 and 2 at 2.50 Å). O has 4 La (2 at 2.41, 1 at 2.44 and 1 at 2.50 Å). The shortest La–La distance is 3.79 Å.", "Formation energy: −3.582 eV per atom, from double hcp La (space group P6_3/mmc) and O₂ molecules.", "Magnetism: no moments survive from a start with parallel spins.", "Band gap (rev-vdW-DF2): 3.36 eV, indirect, from H to Γ. The least direct gap is 3.53 eV, at Γ."]}, "run_times": {"this_calculation": ["The learned potential PET-MAD, first guess at the structure, which DFT may not use (40 atoms): 15 s on 4 vCPUs (AMD EPYC).", "VASP, rev-vdW-DF2 single point, 2 runs (40 atoms): 4.8 min (2×2×2 k-mesh, spin-polarised, light settings) and 4.9 min (3×3×3 k-mesh) on 32 vCPUs (AMD EPYC).", "The learned potential PET-OMat, finite-difference Hessian to precondition DFT's relaxation (40 atoms): 14 s on 4 vCPUs (AMD EPYC).", "VASP, rev-vdW-DF2 relaxation (40 atoms, 2×2×2 k-mesh, 3 steps): 8.5 min on 32 vCPUs (AMD EPYC).", "VASP, rev-vdW-DF2 single point with band energies (40 atoms, 3×3×3 k-mesh, bands at 59 k-points): 42 min on 32 vCPUs (Intel Xeon).", "Together these used 32 vCPU-hours."]}}